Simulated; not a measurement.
{"formula": "WMo3Se2S6", "space_group": "P3m1", "property": "dielectric response", "method": {"name": "r²SCAN perturbation theory for the field, and r²SCAN+rVV10 finite displacements for the vibrations, at 0 K", "program": "dft", "known_error": "In our tests against measurements, in r²SCAN, electronic permittivities over 5, in transition metals' compounds, were typically 16% too high (12 crystals), and static ones under 20 in those compounds were 13% off (10, mostly measured at room temperature)."}, "notes": ["In our tests on crystals that have gaps under 1.5 eV and no Pb or Bi, the electronic permittivity was up to 40% off.", "The indices and the reflectance, at normal incidence, hold well below the gap and above the vibrations, and the polarisability is by Clausius and Mossotti's relation. A single permittivity is a mean over directions, and the single index and the reflectance follow from the mean electronic permittivity. The principal indices are listed lowest first, and the birefringence is their spread.", "Tensors have x along a and y in the plane of a and b, and a Born tensor is that of the atom at its site's listed position, with a row for each direction of the field. An element's sites are numbered in the structure's order.", "The listed frequencies are harmonic, at Γ and transverse, with each degenerate set given once. Stability away from Γ wasn't calculated.", "The static permittivity is for a cell that keeps its shape, so it leaves out any part from a piezoelectric strain.", "The values leave out spin–orbit coupling."], "caution": "Some of these results are doubtful; see the notes after them.", "values": {"static_permittivity": 12.0, "electronic_permittivity": 11.8, "ionic_permittivity": 0.14, "refractive_index": 3.44, "principal_refractive_indices": [2.437, 3.845, 3.845], "birefringence": 1.409, "reflectance_below_the_gap": 0.302, "electronic_polarisability_Å3_per_formula_unit": 41.9, "static_permittivity_tensor": [[15.0, 0, 0], [0, 15.0, 0], [0, 0, 5.97]], "electronic_permittivity_tensor": [[14.8, 0, 0], [0, 14.8, 0], [0, 0, 5.94]], "born_charges_e": [{"site": "W", "mean": -0.39, "tensor": [[-0.39, 0, 0], [0, -0.39, 0], [0, 0, -0.4]]}, {"site": "Mo1", "mean": -0.74, "tensor": [[-0.83, 0, 0], [0, -0.83, 0], [0, 0, -0.55]]}, {"site": "Mo2", "mean": -0.73, "tensor": [[-0.84, 0, 0], [0, -0.84, 0], [0, 0, -0.53]]}, {"site": "Mo3", "mean": -1.35, "tensor": [[-1.74, 0, 0], [0, -1.74, 0], [0, 0, -0.57]]}, {"site": "Se1", "mean": 0.66, "tensor": [[0.87, 0, 0], [0, 0.87, 0], [0, 0, 0.25]]}, {"site": "Se2", "mean": 0.67, "tensor": [[0.87, 0, 0], [0, 0.87, 0], [0, 0, 0.27]]}, {"site": "S1", "mean": 0.37, "tensor": [[0.42, 0, 0], [0, 0.42, 0], [0, 0, 0.27]]}, {"site": "S2", "mean": 0.37, "tensor": [[0.42, 0, 0], [0, 0.42, 0], [0, 0, 0.27]]}, {"site": "S3", "mean": 0.19, "tensor": [[0.2, 0, 0], [0, 0.2, 0], [0, 0, 0.18]]}, {"site": "S4", "mean": 0.37, "tensor": [[0.42, 0, 0], [0, 0.42, 0], [0, 0, 0.27]]}, {"site": "S5", "mean": 0.38, "tensor": [[0.42, 0, 0], [0, 0.42, 0], [0, 0, 0.32]]}, {"site": "S6", "mean": 0.2, "tensor": [[0.19, 0, 0], [0, 0.19, 0], [0, 0, 0.22]]}], "infrared_active_frequencies_cm-1": [19, 20, 28, 33, 35, 50, 172, 248, 282, 283, 294, 294, 351, 362, 379, 379, 409, 412, 422, 434, 466, 468], "permittivity_that_each_adds": [0.0, 0.0, 0.0, 0.0, 0.0, 0.0, 0.0, 0.0, 0.0, 0.0, 0.0, 0.09, 0.0, 0.0, 0.02, 0.02, 0.0, 0.0, 0.0, 0.0, 0.01, 0.0], "other_optical_frequencies_cm-1": [], "highest_polar_longitudinal_frequency_cm-1": 468}, "structure": {"cell": {"a": 3.203, "c": 25.244}, "sites": [["W", "1a", 0, 0, 0], ["Mo", "1a", 0, 0, 0.4912], ["Mo", "1b", "1/3", "2/3", 0.2458], ["Mo", "1b", "1/3", "2/3", 0.7452], ["Se", "1a", 0, 0, 0.6781], ["Se", "1a", 0, 0, 0.8123], ["S", "1a", 0, 0, 0.1846], ["S", "1a", 0, 0, 0.3071], ["S", "1b", "1/3", "2/3", 0.0615], ["S", "1b", "1/3", "2/3", 0.4299], ["S", "1b", "1/3", "2/3", 0.5524], ["S", "1b", "1/3", "2/3", 0.9385]], "relaxed_in": "r²SCAN+rVV10", "starting_structure": "a calculated one from the Alexandria database"}, "ground_state": {"method": "r²SCAN+rVV10", "program": "dft", "energy_above_hull_meV_per_atom": 10, "magnetic_order": "none"}, "notes_on_the_results": {"notes": ["The least direct gap is only 0.98 eV in r²SCAN+rVV10, whose gaps are usually too narrow, so the electronic permittivity and the figures that grow with it may be too large. In our tests r²SCAN's ε∞ was 7% above measurement in GaAs, but 29% in Cu₂O, whose band edge has d states.", "Of the 0.14 that the ions add to the mean permittivity, 0.09 comes from the vibration at 294 cm⁻¹ (kinetic energy 62% Mo and 38% Se), 0.02 from that at 379 cm⁻¹ (60% S and 40% Mo) and 0.02 from that at 379 cm⁻¹ (60% S and 40% Mo). The polar vibrations' mean frequency, weighted by what each adds and taken over inverse squares, is 320 cm⁻¹. That leaves out those under 294 cm⁻¹, which together add under 0.01.", "The lowest optical vibration's kinetic energy is 29% Mo, 28% W, 24% Se and 19% S, and the highest one's 61% S and 39% Mo.", "The lowest frequency is too near zero to tell whether the crystal would distort, since for such a vibration a real one under 20 cm⁻¹ can't be told from an imaginary one.", "The remaining notes are on the crystal's structure and ground state.", "At its size, the gap in r²SCAN+rVV10 is typically 20 to 40% too narrow, by our tests, and can be under half the real one."]}, "run_times": {"this_property": ["r²SCAN+rVV10 finite-difference Γ-point phonons with their ground state (12 atoms, 144 k-points): 2.5 min on 16 vCPUs (Intel Xeon).", "r²SCAN DFPT permittivity and Born charges with their ground state (12 atoms, 144 k-points, further k-points of its own for the field's response): 51 s on 16 vCPUs (Intel Xeon).", "Together these used 54 vCPU-minutes."]}}